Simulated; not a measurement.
{"material": "amorphous Si₄₆S₄₀Te₁₄", "nominal_atomic_percent": {"S": 40.0, "Si": 46.0, "Te": 14.0}, "how_its_cells_were_made": "A learned potential (a NEP) cooled 6 melts of about 100 atoms (starting temperature 1200 K) at 0.7 K/ps, under 0.3 GPa, and another, PET-MAD, annealed them. VASP, in r²SCAN+rVV10 without spin, then relaxed each glass's atoms and volume at 0 K. The melts were cooled under a load, which was chosen to bring six trial glasses near their measured densities. So fast a quench leaves more disorder than a real glass has, and the composition may really crystallise or unmix.", "cell": "Number 4 of 6. One cell's values scatter about the glass's.", "atoms_in_the_cell": {"S": 40, "Si": 46, "Te": 14}, "structure": {"method": "A learned potential's quench, last relaxed in r²SCAN+rVV10 by our DFT code.", "cubic_cell_side_angstrom": 14.094, "positions_angstrom": {"S": [[13.56, 4.49, 1.29], [5.88, 2.55, 6.46], [6.61, 6.91, 9.88], [3.22, 5.69, 7.66], [7.46, 6.9, 5.54], [1.58, 6.01, 12.78], [10.44, 3.07, 0.68], [13.75, 13.27, 2.98], [0.08, 7.09, 8.08], [9.26, 0.77, 8.51], [6.28, 0.88, 9.8], [1.79, 2.51, 9.99], [3.77, 13.92, 13.29], [1.82, 1.85, 6.64], [9.82, 9.24, 5.85], [10.99, 9.27, 2.62], [13.71, 2.61, 4.06], [2.48, 8.06, 5.54], [12.48, 1.88, 7.27], [4.22, 7.75, 12.14], [3.08, 13.6, 8.7], [7.84, 10.64, 3.39], [1.39, 2.34, 13.43], [8.68, 0.74, 5.07], [10.56, 6.16, 4.14], [6.94, 0.88, 2.01], [2.21, 9.12, 0.47], [13.17, 7.64, 14.05], [13.14, 8.32, 4.99], [7.14, 13.48, 12.89], [9.88, 7.41, 8.83], [9.24, 10.34, 0.19], [5.89, 4.5, 11.88], [3.13, 8.91, 8.86], [12.61, 4.4, 12.27], [8.0, 4.03, 9.15], [8.72, 2.37, 11.81], [2.43, 4.93, 4.18], [6.38, 13.17, 6.78], [4.81, 11.59, 10.81]], "Si": [[2.79, 12.2, 10.32], [11.08, 8.22, 4.48], [5.83, 3.79, 4.66], [7.97, 4.31, 11.28], [12.42, 12.32, 8.04], [8.92, 9.34, 2.08], [2.12, 7.51, 7.57], [8.68, 1.8, 3.24], [13.83, 1.32, 0.29], [3.93, 3.63, 3.36], [7.69, 13.19, 0.86], [7.59, 9.61, 13.09], [1.49, 0.94, 8.54], [0.1, 10.77, 7.72], [5.22, 12.45, 12.75], [10.68, 1.39, 2.02], [6.53, 11.4, 1.89], [5.36, 0.28, 3.54], [7.71, 3.92, 3.31], [7.66, 7.3, 13.5], [6.57, 0.78, 5.53], [5.66, 6.06, 4.67], [13.75, 5.63, 13.61], [8.44, 10.17, 10.98], [10.6, 11.1, 8.94], [4.28, 8.67, 0.0], [7.63, 7.35, 1.79], [8.21, 11.52, 9.09], [1.63, 10.3, 9.5], [8.1, 2.01, 9.8], [1.97, 13.42, 12.19], [0.98, 1.34, 11.56], [13.08, 1.17, 2.58], [5.63, 10.53, 14.0], [6.04, 6.65, 11.95], [13.11, 8.71, 7.12], [8.43, 6.13, 3.77], [13.98, 1.39, 5.82], [1.0, 8.04, 13.16], [13.25, 0.39, 8.64], [13.72, 13.25, 5.11], [7.45, 13.68, 8.58], [10.81, 9.02, 7.75], [8.07, 8.42, 9.46], [3.54, 6.18, 5.58], [12.43, 3.2, 14.03]], "Te": [[3.1, 1.24, 3.24], [4.55, 12.03, 3.25], [9.51, 6.04, 12.37], [1.46, 11.67, 5.79], [10.22, 13.23, 1.01], [5.12, 7.55, 2.2], [0.07, 12.9, 13.79], [12.6, 0.79, 11.0], [7.08, 4.12, 0.87], [10.85, 10.67, 11.41], [4.33, 4.0, 0.89], [11.47, 12.43, 5.72], [0.07, 9.42, 11.27], [6.92, 9.85, 7.72]]}}, "density": {"method": "The volume that VASP's r²SCAN+rVV10 gave after the learned potential's quench.", "known_error": "It was about 4% under the measured density in 32 chalcogenide glasses and films.", "g_per_cm3": 2.59}, "thermal_conductivity": {"method": "Calculated by the harmonic theory of Allen and Feldman, in r²SCAN+rVV10 without spin, by our plane-wave PAW DFT code. That relaxed the cell's atoms again at its volume, to 0.003 eV/Å, and found its force constants by perturbation theory, at 300 eV and Γ. They were interpolated to 4×4×4 wavevectors, with the long-ranged forces of the Born charges. A mode's diffusivity sums its couplings to the others by the heat flux, and we gave that sum's delta function a Gaussian's standard deviation of 0.75 meV, which is four spacings of the lower half of the modes. The modes have Bose–Einstein statistics, and the structure is frozen at every temperature. Anharmonicity, the long free paths of sound waves, any electrons' heat and a film's interfaces are left out.", "known_error": "It usually reads low, and it failed its check on changes. For about 35 chalcogenide glasses and films at room temperature, it gave a median of about 0.75 of the measured value, and 0.6 to 1.15 for eight in ten. Most bulk selenides read about 0.7, as did Ge₂Sb₂Te₅, the best-measured film, while one laboratory's films and two Te-rich glasses mostly read high. It followed the changes among bulk Ge–Ga–Se glasses, but among like tellurides it did worse than assuming none. Other temperatures are unchecked, and many such glasses soften or crystallise below 600 K.", "at_300_k_w_per_m_k": 0.228, "along_x_y_and_z_at_300_k_w_per_m_k": [0.203, 0.229, 0.253], "by_temperature_w_per_m_k": {"100 K": 0.164, "150 K": 0.193, "200 K": 0.21, "250 K": 0.221, "300 K": 0.228, "400 K": 0.237, "500 K": 0.241, "600 K": 0.243}}, "dielectric_response": {"method": "Perturbation theory in r²SCAN+rVV10 by our DFT code, on one shifted k-point, with the ions' part from the harmonic modes at Γ. One soft mode can dominate that part in a cell.", "known_error": "These weren't checked against measurements, and defect levels in a quenched cell's gap can inflate them. In 99 chalcogenide cells the electronic constant was a median 6% above that of a method in VASP, and the static one 9%.", "electronic_dielectric_constant": 5.9, "static_dielectric_constant": 8.19, "mean_born_charges_e": {"S": -1.53, "Si": 1.51, "Te": -0.61}}, "run_times": ["r²SCAN+rVV10 relaxation, perturbation theory with a field and Allen–Feldman sums in our DFT code (100 atoms): 465 s on 16 vCPUs (AMD EPYC)."]}